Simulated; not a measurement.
{"formula": "SnS2", "space_group": "R-3m", "property": "Seebeck coefficient against doping and temperature", "of": {"carriers": "holes"}, "method": {"name": "Boltzmann equation at a constant relaxation time, on r²SCAN's bands with spin–orbit coupling and without rVV10", "program": "The DFT code and BoltzTraP2 26.3.1", "known_error": "In our only tests with gaps over 1 eV in r²SCAN, on three oxides and TiCoSb, whose gaps reach 2.2 eV, it fell short of all 14 measured coefficients, typically by a third."}, "notes": ["BoltzTraP2 interpolated the bands from 545 k-points that symmetry leaves distinct, and misses further points near the edges by about 1 meV.", "Each mass is that of one parabolic band with as many holes and the same conductivity or Seebeck coefficient.", "The values without an axis are for grains of all orientations side by side.", "While one sign of carrier conducts, the coefficient depends on how the relaxation time changes with energy, and not on its length. The second set of values has scattering in proportion to the density of states, which in doped crystals missed measurements by more, nearly always falling short, and sometimes had the wrong sign.", "Doping only moves the Fermi level in the static crystal's bands, which is crude at 10²¹ per cm³. Phonon drag and polarons are left out, and whether the crystal can be so doped or so heated isn't calculated.", "The remaining notes are on the crystal's structure and ground state.", "A crystal with this formula and space group has been made, but this one began from another, predicted structure, and needn't have the same arrangement of atoms.", "The gap in r²SCAN+rVV10 is typically 20 to 30% too narrow, by our tests."], "caution": "Some of these results are doubtful; see the notes after them.", "structure": {"cell": {"a": 3.651, "c": 20.068}, "sites": [["Sn", "3a", 0, 0, 0], ["S", "6c", 0, 0, 0.4065]], "relaxed_in": "r²SCAN+rVV10", "starting_structure": "a calculated one from the Open Quantum Materials Database"}, "values": {"net_doping_per_cm3": [1e+18, 1e+19, 1e+20, 1e+21], "seebeck_coefficient_microvolt_per_K": {"300 K": [757, 558, 361, 170], "600 K": [825, 627, 429, 232], "900 K": [863, 665, 467, 270]}, "seebeck_coefficient_with_scattering_by_density_of_states_microvolt_per_K": {"300 K": [701, 503, 307, 129], "600 K": [792, 594, 396, 204], "900 K": [840, 645, 447, 252]}, "seebeck_coefficient_by_axis_microvolt_per_K": {"a": {"300 K": [757, 559, 361, 169], "600 K": [820, 622, 424, 227], "900 K": [858, 660, 461, 264]}, "c": {"300 K": [755, 557, 360, 176], "600 K": [840, 641, 443, 249], "900 K": [879, 681, 483, 286]}}, "conductivity_over_relaxation_time_1e18_per_ohm_m_s": {"300 K": [0.028, 0.28, 2.8, 27], "600 K": [0.023, 0.23, 2.3, 22], "900 K": [0.019, 0.19, 1.9, 18]}, "conductivity_over_relaxation_time_by_axis_1e18_per_ohm_m_s": {"a": {"300 K": [0.033, 0.33, 3.3, 32], "600 K": [0.026, 0.26, 2.6, 25], "900 K": [0.021, 0.21, 2.1, 20]}, "c": {"300 K": [0.019, 0.19, 1.9, 18], "600 K": [0.016, 0.16, 1.6, 16], "900 K": [0.015, 0.15, 1.5, 14]}}, "undoped_seebeck_coefficient_microvolt_per_K": {"900 K": -452}, "undoped_seebeck_coefficient_with_scattering_by_density_of_states_microvolt_per_K": {"900 K": -977}, "undoped_seebeck_coefficient_by_axis_microvolt_per_K": {"a": {"900 K": -557}, "c": {"900 K": 339}}, "undoped_conductivity_over_relaxation_time_1e18_per_ohm_m_s": {"900 K": 0.00054}, "undoped_conductivity_over_relaxation_time_by_axis_1e18_per_ohm_m_s": {"a": {"900 K": 0.00071}, "c": {"900 K": 0.00019}}, "undoped_carriers_of_each_sign_per_cm3": {"900 K": 7900000000000000.0}, "fermi_level_below_the_valence_band_top_eV": {"300 K": [-0.16, -0.1, -0.04, 0.03], "600 K": [-0.38, -0.27, -0.15, -0.02], "900 K": [-0.62, -0.45, -0.27, -0.08]}, "conductivity_mass_in_electron_masses": {"300 K": [0.99, 0.99, 1.0, 1.0], "600 K": [1.2, 1.2, 1.2, 1.3], "900 K": [1.5, 1.5, 1.5, 1.5]}, "seebeck_mass_in_electron_masses": {"300 K": [7.7, 7.7, 7.7, 7.4], "600 K": [6.5, 6.5, 6.5, 6.3], "900 K": [5.8, 5.9, 5.8, 5.7]}, "highest_power_factor_over_relaxation_time_1e10_W_per_m_K2_s": {"300 K": 78, "600 K": 120, "900 K": 130}, "doping_at_that_power_factor_per_cm3": {"300 K": 1e+21, "600 K": 1e+21, "900 K": 1e+21}, "seebeck_coefficient_at_that_power_factor_microvolt_per_K": {"300 K": 170, "600 K": 232, "900 K": 270}, "gap_of_these_bands_eV": 1.81}, "ground_state": {"method": "r²SCAN+rVV10", "program": "dft", "energy_above_hull_meV_per_atom": 26, "magnetic_order": "none"}, "notes_on_the_results": {"notes": ["The bands have a gap of 1.81 eV, against a gap of 1.80 eV without spin–orbit coupling.", "Within 0.3 eV of their top, the valence bands have maxima at a point near k = (0.2, 0.2, 0) (6 valleys), at a point near k = (0, 0.14, 0.71) (6 valleys), at Γ (one valley, 0.13 eV lower) and at a point near k = (0.28, 0, 0.13) (6 valleys, 0.20 eV lower). Here k is in the reciprocal axes of the conventional cell. Valleys with a barrier of under 15 meV between them count as one.", "The undoped values hang on the gap, and the coefficient above all on the assumption that electrons and holes have the same relaxation time. At 900 K they hold only for a perfect crystal, since a real one's defects can outnumber so few carriers. At 900 K the coefficient can be tens of μV/K off, since the sums count no state over 18 kT from the Fermi level. At 300 and 600 K the gap is too wide for the sums to give them.", "The highest power factor is sought among the dopings of 10¹⁷ to 10²¹ per cm³ that give the coefficient the carriers' own sign, and leave the Fermi level within 0.5 eV of the gap. At 300, 600 and 900 K it is still rising at one of those limits.", "The remaining notes are on the crystal's structure and ground state.", "The crystal lies 26 meV per atom above another structure of this formula, a measured one (COD 7038079) in space group P-3m1."]}, "run_times": {"this_property": ["r²SCAN single point, 2 runs (3 atoms): 5 s (196 k-points) and 6 s (500 k-points) on 4 vCPUs (AMD EPYC).", "r²SCAN single point with band energies, 4 runs (3 atoms, 196 k-points): from 5 s (bands at 96 k-points) to 6 s (bands at 24 k-points) on 4 vCPUs (AMD EPYC), summing to 22 s.", "r²SCAN+SOC single point with band energies (3 atoms, 196 k-points, bands at 58 k-points): 9 s on 4 vCPUs (Intel Xeon).", "r²SCAN+SOC single point with band energies, 2 runs (3 atoms, 196 k-points): 5 s (bands at 260 k-points) and 8 s (bands at 267 k-points) on 16 vCPUs.", "BoltzTraP2, band interpolation and Boltzmann transport (3 atoms, 6 bands, 545 irreducible k-points): 8 s on 4 vCPUs (AMD EPYC).", "BoltzTraP2, band interpolation and search for valleys (3 atoms, 6 bands, 545 irreducible k-points): 7 s on 4 vCPUs (AMD EPYC).", "Together these used 7.3 vCPU-minutes."]}}